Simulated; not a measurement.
{"formula": "YTiF6", "space_group": "Immm", "property": "dielectric response", "method": {"name": "r²SCAN+U (U = 1.4 eV on Ti) finite displacements for the vibrations and the Born charges, by forces and Berry phases, and HSE06 perturbation theory for the electronic permittivity, at 0 K, in its magnetic order", "program": "dft", "known_error": "In our tests of this method on magnetic insulators in which HSE06 gave a value, most of them with a U, the electronic permittivity was typically 5% from the measured one (12 crystals, whose mean errors reached 10%), and the static one typically 7% (15, many measured at room temperature, whose mean errors reached 21%)."}, "notes": ["Perturbation theory here doesn't take r²SCAN with spin, so the electronic permittivity is HSE06's, on the same structure.", "The indices and the reflectance, at normal incidence, hold well below the gap and above the vibrations, and the polarisability is by Clausius and Mossotti's relation. A single permittivity is a mean over directions, and the single index and the reflectance follow from the mean electronic permittivity. The principal indices are listed lowest first, and the birefringence is their spread.", "Tensors have x along a and y in the plane of a and b, and a Born tensor is that of the atom at its site's listed position, with a row for each direction of the field. An element's sites are numbered in the structure's order.", "The listed frequencies are harmonic, at Γ and transverse, with each degenerate set given once, and a negative one is imaginary. Stability away from Γ wasn't calculated.", "The remaining notes are on the crystal's structure and ground state.", "In our tests on five chlorides and bromides, the gap in r²SCAN with a U was up to 1.5 eV too narrow. We have tested no fluoride, whose gap may be several eV too narrow.", "r²SCAN+U can choose the wrong magnetic order, or give one to a crystal that really has none.", "A U can give moments to a compound with one d electron that really has none, as it does the metal SrVO₃, and VO₂, whose ions really pair.", "With a U, an order of the d orbitals can distort a crystal far more than it really does."], "caution": "Some of these results are doubtful; see the notes after them.", "structure": {"cell": {"a": 5.789, "b": 5.934, "c": 8.32}, "sites": [["Y", "2a", 0, 0, 0], ["Ti", "2c", 0.5, 0.5, 0], ["F", "4i", 0, 0, 0.2598], ["F", "8n", 0.2657, 0.26, 0]], "relaxed_in": "r²SCAN+U (U = 1.4 eV on Ti)", "starting_structure": "a calculated one from the Alexandria database"}, "values": {"static_permittivity": 6.02, "electronic_permittivity": 1.98, "ionic_permittivity": 4.04, "refractive_index": 1.41, "principal_refractive_indices": [1.406, 1.407, 1.409], "birefringence": 0.002, "reflectance_below_the_gap": 0.029, "electronic_polarisability_Å3_per_formula_unit": 8.41, "static_permittivity_tensor": [[6.76, 0, 0], [0, 6.03, 0], [0, 0, 5.28]], "electronic_permittivity_tensor": [[1.98, 0, 0], [0, 1.98, 0], [0, 0, 1.98]], "born_charges_e": [{"site": "Y", "mean": 3.88, "tensor": [[3.87, 0, 0], [0, 3.86, 0], [0, 0, 3.91]]}, {"site": "Ti", "mean": 3.63, "tensor": [[3.67, 0, 0], [0, 3.76, 0], [0, 0, 3.46]]}, {"site": "F1", "mean": -1.24, "tensor": [[-0.6, 0, 0], [0, -0.67, 0], [0, 0, -2.45]]}, {"site": "F2", "mean": -1.26, "tensor": [[-1.58, -0.94, 0], [-0.92, -1.57, 0], [0, 0, -0.61]]}], "infrared_active_frequencies_cm-1": [124, 128, 181, 183, 190, 325, 335, 338, 467, 475, 490], "permittivity_that_each_adds": [0.43, 0.11, 0.78, 0.66, 0.62, 0.0, 0.01, 0.0, 0.5, 0.48, 0.46], "other_optical_frequencies_cm-1": [-13, -11, -7, 128, 145, 199, 223, 237, 479, 628], "highest_polar_longitudinal_frequency_cm-1": 655}, "ground_state": {"method": "r²SCAN+U", "program": "dft", "energy_above_hull_meV_per_atom": 56, "magnetic_order": "ferromagnetic", "kind_of_order_is_decided_in_this_method": false}, "notes_on_the_results": {"notes": ["Of the 4.04 that the ions add to the mean permittivity, 0.78 comes from the vibration at 181 cm⁻¹ (kinetic energy 66% F and 33% Y), 0.66 from that at 183 cm⁻¹ (69% F and 30% Y) and 0.62 from that at 190 cm⁻¹ (64% F and 35% Y).", "The lowest optical vibration's kinetic energy is 100% F, and the highest one's 100% F.", "The lowest frequency is too near zero to tell whether the crystal would distort, since for such a vibration a real one under 29 cm⁻¹ can't be told from an imaginary one.", "By site, the lowest vibration's kinetic energy is 51% F1 and 49% F2.", "The structure's symmetry forbids piezoelectricity.", "For comparison, the crystal was relaxed again and calculated wholly in PBEsol, with a U of 4 eV on Ti. Its volume there is 0.2% smaller. Its gap on the k-mesh is then 2.89 eV. That gives a mean electronic permittivity of 2.13 and a static one of 6.29, with the lowest vibration at 22 cm⁻¹. That relaxation, and any run in PBEsol with phonons or Berry phases, count in this record's times, but not in its values.", "The remaining notes are on the crystal's structure and ground state.", "The crystal's relaxation began in space group Fm-3m with 8 atoms in the primitive cell, and didn't keep that symmetry.", "The magnetic order is undecided, since the lowest states are too close to rank with confidence.", "The gap depends on the order: in r²SCAN+U and on the same k-points, another state, with opposed spins and no net moment, has a gap that is 0.07 eV wider."]}, "run_times": {"this_property": ["r²SCAN+U finite-difference Γ-point phonons with their ground state (8 atoms, 5×5×5 k-mesh, spin-polarised): 92 s on 16 vCPUs (Intel Xeon).", "r²SCAN+U single point with Berry-phase polarisation, 12 runs (8 atoms, 5×5×5 k-mesh, spin-polarised): 12 s to 1.7 min each on 4 vCPUs (Intel Xeon), summing to 8.2 min.", "HSE06 single point (8 atoms, 3×3×3 k-mesh, spin-polarised): 34 s on 16 vCPUs (Intel Xeon).", "HSE06 DFPT permittivity and Born charges with their ground state (8 atoms, 3×3×3 k-mesh, further k-points of its own for the field's response, spin-polarised): 3.9 min on 16 vCPUs (Intel Xeon).", "PBEsol+U single point, 4 runs (8 atoms, spin-polarised): from 7 s (48 k-points, light settings) to 12 s (4×4×4 k-mesh) on 4 vCPUs (Intel Xeon), summing to 34 s.", "PBEsol+U search for the lowest filling of the orbitals, 2 runs (8 atoms, 16 k-points, spin-polarised, light settings): 4 to 18 s each on 4 vCPUs (Intel Xeon).", "PBEsol+U relaxation (8 atoms, 4×4×4 k-mesh, spin-polarised, 6 steps): 17 s on 4 vCPUs (Intel Xeon).", "PBEsol+U relaxation (8 atoms, 300 k-points, spin-polarised, 2 steps): 7 s on 16 vCPUs (AMD EPYC).", "PBEsol+U single point with band energies, 3 runs (8 atoms, 300 k-points, spin-polarised): from 14 s (bands at 8 k-points) to 23 s (bands at 92 k-points) on 4 vCPUs (Intel Xeon), summing to 54 s.", "PBEsol+U DFPT Γ-point phonons, permittivity and Born charges with their ground state (8 atoms, 5×5×5 k-mesh, spin-polarised): 3.3 min on 16 vCPUs (Intel Xeon).", "Together these used 3.2 vCPU-hours."]}}